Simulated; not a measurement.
{"formula": "Fe2RuRh9", "space_group": "P4/mmm", "property": "plasma frequency and Fermi velocity", "method": {"name": "r²SCAN", "program": "The DFT code and BoltzTraP2 26.3.1", "known_error": "In our tests on 28 metals, its plasma frequencies missed the measured ones by 13% in the median and were mostly too high, most of all in the magnets Fe and FeSn, at 1.7 and 2.6 times the measured."}, "notes": ["BoltzTraP2 interpolated the bands from 767 irreducible k-points. The sums over the Fermi surface are at 300 K, without spin–orbit coupling. The plasma frequency is Drude's, unscreened. All electrons are taken to have one mean free path λ, which isn't calculated. Correlations that make electrons heavier are left out.", "These are the figures of the magnetic order that is given, and can change much with that order.", "The remaining notes are on the crystal's structure and ground state.", "r²SCAN puts the magnetic metals Cr, Fe and Co too low in energy beside many of their compounds, so one that has been made can seem unstable, most of all where that element is among its competing phases.", "r²SCAN can give a metal moments that are too large, or that the real one lacks, and can choose the wrong order."], "structure": {"cell": {"a": 3.784, "c": 11.347}, "sites": [["Fe", "2g", 0, 0, 0.3378], ["Ru", "1a", 0, 0, 0], ["Rh", "1c", 0.5, 0.5, 0], ["Rh", "2e", 0, 0.5, 0.5], ["Rh", "2h", 0.5, 0.5, 0.3332], ["Rh", "4i", 0, 0.5, 0.1659]], "relaxed_in": "r²SCAN", "starting_structure": "a calculated one from the Alexandria database"}, "values": {"plasma_frequency_eV": 4.69, "rms_fermi_velocity_1e5_m_per_s": 3.47, "resistivity_times_mean_free_path_1e-16_ohm_m2": 8.4, "lowest_plasma_frequency_eV": 3.25, "highest_plasma_frequency_eV": 5.26, "resistivity_times_mean_free_path_along_best_axis_1e-16_ohm_m2": 6.72, "resistivity_times_mean_free_path_along_worst_axis_1e-16_ohm_m2": 16.8}, "ground_state": {"method": "r²SCAN", "program": "dft", "energy_above_hull_meV_per_atom": 21, "magnetic_order": "antiferromagnetic"}, "notes_on_the_results": {"notes": ["The plasma frequency is 5.26 eV in the ab plane and 3.25 along c, with a root mean square of 4.69. On their own k-mesh, these sums have 0.95 states per eV and atom at the Fermi level.", "The resistivity times λ is 6.72 × 10⁻¹⁶ Ω m² in the ab plane and 16.8 along c, with a harmonic mean of 8.40."]}, "run_times": {"this_property": ["r²SCAN single point with band energies, 8 runs (12 atoms, 648 k-points, spin-polarised): from 35 s (bands at 56 k-points) to 76 s (bands at 320 k-points) on 16 vCPUs (AMD EPYC), summing to 8.0 min.", "BoltzTraP2, band interpolation and Boltzmann transport, 4 runs (12 atoms): from 8 s (28 bands, 56 irreducible k-points) to 13 s (30 bands, 767 irreducible k-points) on 4 vCPUs (AMD EPYC), summing to 40 s.", "Together these used 2.2 vCPU-hours."]}}